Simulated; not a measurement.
{"formula": "LaAu2AlSn", "space_group": "P4/nmm", "property": "electric field gradients and quadrupole couplings", "method": {"name": "r²SCAN", "program": "dft", "known_error": "These runs use's own PAW data, which differ from the ground state's."}, "notes": ["The gradients are for atoms at rest. Vzz is the tensor's principal value of largest size. A coupling is the size of eQVzz/h, for the isotope's tabulated quadrupole moment Q (Stone, IAEA, INDC(NDS)-0833, 2021). A site's number counts its element's sites in the structure's order.", "Spin–orbit coupling is left out, which can move the gradients at and beside Au and Sn. In our tests it moved some heavy elements' by next to nothing, and Bi's in Bi₂Se₃ by over half."], "caution": "Some of these results are doubtful; see the notes after them.", "structure": {"origin_choice": 2, "cell": {"a": 4.532, "c": 10.958}, "sites": [["La", "2c", 0.25, 0.25, 0.2531], ["Au", "2a", 0.75, 0.25, 0], ["Au", "2c", 0.25, 0.25, 0.6126], ["Al", "2b", 0.75, 0.25, 0.5], ["Sn", "2c", 0.25, 0.25, 0.857]], "relaxed_in": "r²SCAN", "starting_structure": "a calculated one from the Open Quantum Materials Database"}, "values": {"sites": {"La": {"Vzz_1e21_V_per_m2": 4.06, "asymmetry": 0.0, "isotope": "139La", "quadrupole_coupling_size_MHz": 20.2, "highest_NQR_line_MHz": 4.34}, "Au1": {"Vzz_1e21_V_per_m2": -12.4, "asymmetry": 0.0, "Vzz_axis": "along c", "isotope": "197Au", "quadrupole_coupling_size_MHz": 164, "highest_NQR_line_MHz": 82.0}, "Au2": {"Vzz_1e21_V_per_m2": 7.3, "asymmetry": 0.0, "Vzz_axis": "along c (towards a neighbouring Sn)", "isotope": "197Au", "quadrupole_coupling_size_MHz": 96.5, "highest_NQR_line_MHz": 48.3}, "Al": {"Vzz_1e21_V_per_m2": -0.81, "asymmetry": 0.0, "isotope": "27Al", "quadrupole_coupling_size_MHz": 2.87, "highest_NQR_line_MHz": 0.862}, "Sn": {"Vzz_1e21_V_per_m2": 4.92, "asymmetry": 0.0}}}, "ground_state": {"method": "r²SCAN", "program": "dft", "energy_above_hull_meV_per_atom": 0, "magnetic_order": "none"}, "notes_on_the_results": {"notes": ["By Löwdin's projections in the DFT code, Au1's d orbitals hold 9.65 electrons, and dxy + dx²−y² − (dxz + dyz)/2 − dz² is +0.04, with z along the axis of Vzz; Au2's d orbitals hold 9.54 electrons, and dxy + dx²−y² − (dxz + dyz)/2 − dz² is −0.01, with z along the axis of Vzz. These counts move charge from anions to cations, so they compare only between sites with like neighbours, and to about 0.03 electron. A positive imbalance makes Vzz more positive, but uneven p orbitals, which aren't counted, often outweigh it.", "The gradient at Au1 and Au2 is less sure than the known error says. Those of linear gold(I) were 11 to 38% too small, and those of square-planar gold(III) up to 1.9 mm/s off, most of all where the measured one is near zero.", "At La, Al and Sn, a coarser mesh of k-points may change the gradient by up to a quarter, or by 0.04 × 10²¹ V/m² where it is small."]}, "run_times": {"this_property": ["r²SCAN single point with electric field gradients (10 atoms, 1,690 k-points): 3.5 min on 4 vCPUs (Intel Xeon).", "r²SCAN single point with electric field gradients on a coarser k-mesh as a check (10 atoms, 784 k-points): 41 s on 4 vCPUs (Intel Xeon).", "r²SCAN single point (10 atoms, 384 k-points): 24 s on 4 vCPUs (AMD EPYC).", "Together these used 18 vCPU-minutes."]}}